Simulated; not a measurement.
{"formula": "La3MgPt2AuIn2", "space_group": "Amm2", "property": "Bader charges", "method": {"name": "r²SCAN, with Bader's analysis of the density", "program": "our DFT code", "known_error": "In our tests on over 100 crystals, our DFT code's and VASP's mean charges of an element differed by 0.01 e in the median, and by about 0.3 e at most, in perchlorates, where our DFT code's match a calculation with all the electrons."}, "notes": ["A Bader charge is not an oxidation state: in a salt it's usually smaller, and in an alloy it also counts how the atoms share the space.", "Our own script averages the atoms' charges, and gives any maximum of the density on a bond between two like atoms of a non-metal or metalloid to those atoms.", "Electrons between the atoms, as in an electride, count as an atom's unless the density has a maximum there.", "The values leave out spin–orbit coupling."], "values": {"mean_charges_e": {"La": 1.48, "Mg": 1.43, "Pt": -1.91, "Au": -1.86, "In": -0.09}, "mean_basin_volumes_Å3": {"La": 22.5, "Mg": 7.7, "Pt": 31.8, "Au": 31.8, "In": 24.1}}, "structure": {"cell": {"a": 4.179, "b": 13.49, "c": 7.759}, "sites": [["La", "2a", 0, 0, 0], ["La", "4d", 0, 0.211, 0.3762], ["Mg", "2b", 0.5, 0, 0.3372], ["Pt", "4e", 0.5, 0.1645, 0.0886], ["Au", "2a", 0, 0, 0.5656], ["In", "4e", 0.5, 0.1224, 0.708]], "relaxed_in": "r²SCAN", "starting_structure": "a calculated one from the Open Quantum Materials Database"}, "ground_state": {"method": "r²SCAN", "program": "our DFT code", "energy_above_hull_meV_per_atom": 0, "magnetic_order": "none"}, "run_times": {"this_property": ["Our DFT code, r²SCAN single point with Bader charges (9 atoms, 420 k-points): 65 s on 4 vCPUs (AMD EPYC)."]}}